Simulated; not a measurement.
{"formula": "BaCu2SiS4", "space_group": "I222", "property": "effective masses", "method": {"name": "r²SCAN without spin–orbit coupling or phonons, as the bare bands' conductivity masses, averaged over each edge's carriers at 300 K", "program": "The DFT code and BoltzTraP2 26.3.1", "known_error": "In our tests against HSE06 with spin–orbit coupling, r²SCAN's mean masses were 8% off for the electrons of 12 semiconductors and 13% off for the holes of nine, which were mostly too light."}, "notes": ["A carrier's mass is the harmonic mean over directions.", "The distance to the next band is the least at one k-point, among the states within 0.1 eV of the edge.", "Coordinates of k are in the reciprocal axes of the conventional cell.", "The remaining notes are on the crystal's structure and ground state.", "r²SCAN puts Cu's and Ag's filled d levels too high, so such a compound's gap is typically 0.6 to 1.1 eV too narrow, and can close."], "values": {"electron_mass_mₑ": 0.46, "electron_masses_by_direction_mₑ": {"along c": 0.34, "along a": 0.5, "along b": 0.65}, "electron_density_of_states_mass_mₑ": 0.47, "effective_density_of_conduction_states_at_300_K_per_cm3": 8.2e+18, "conduction_bottom_at": "zone-boundary point k = (0, 0, 1)", "distance_to_the_next_conduction_band_eV": 1.07, "hole_mass_mₑ": 0.65, "hole_masses_by_direction_mₑ": {"along b": 0.49, "along c": 0.64, "along a": 1.0}, "hole_density_of_states_mass_mₑ": 0.66, "effective_density_of_valence_states_at_300_K_per_cm3": 1.3e+19, "valence_top_at": "zone-boundary point k = (0, 0, 1)", "distance_to_the_next_valence_band_eV": 1.19}, "structure": {"cell": {"a": 6.107, "b": 7.279, "c": 8.046}, "sites": [["Ba", "2a", 0, 0, 0], ["Cu", "4j", 0, 0.5, 0.1627], ["Si", "2c", 0, 0, 0.5], ["S", "8k", 0.2029, 0.1678, 0.6554]], "relaxed_in": "r²SCAN", "starting_structure": "a calculated one, made by putting other elements into a structure from the Materials Project or the Crystallography Open Database and relaxing it with the learned potential PET-OMat"}, "ground_state": {"method": "r²SCAN", "program": "dft", "energy_above_hull_meV_per_atom": 39, "magnetic_order": "none"}, "run_times": {"this_property": ["r²SCAN single point with band energies, 4 runs (8 atoms, 4×4×4 k-mesh): from 16 s (bands at 67 k-points) to 29 s (bands at 123 k-points) on 4 vCPUs (AMD EPYC), summing to 85 s.", "r²SCAN single point with band energies, 2 runs (8 atoms, 4×4×4 k-mesh, bands at 320 k-points): 11 s each on 16 vCPUs (AMD EPYC).", "BoltzTraP2, band interpolation and Boltzmann transport (8 atoms, 2 bands, 323 irreducible k-points): 11 s on 4 vCPUs (AMD EPYC).", "Together these used 12 vCPU-minutes."]}}